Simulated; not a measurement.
{"formula": "Cr2Ni5Ru", "space_group": "Immm", "property": "electric field gradients and quadrupole couplings", "method": {"name": "r²SCAN", "program": "our DFT code", "known_error": "In our tests on 74 crystals, none a known magnet or with a U, 83 quadrupole couplings lay typically 10% from the measured ones, but small ones can be far off, and in four salts with nearly degenerate d orbitals Fe's Mössbauer splittings were mostly 1.6 to 3 times too large."}, "notes": ["The gradients are for atoms at rest. Vzz is the tensor's principal value of largest size. A coupling is the size of eQVzz/h, for the isotope's tabulated quadrupole moment Q (Stone, IAEA, INDC(NDS)-0833, 2021). A site's number counts its element's sites in the structure's order.", "The gradients are those of the magnetic state, whose order, uneven filling of the orbitals or slight distortion can give a site a gradient or an asymmetry that the structure's symmetry forbids. Where it makes a site's atoms differ, the largest is given. An NQR line leaves out the hyperfine field of that order, which would split it.", "The remaining notes are on the crystal's structure and ground state.", "r²SCAN puts the magnetic metals Cr, Fe and Co too low in energy beside many of their compounds, so one that has been made can seem unstable, most of all where that element is among its competing phases.", "r²SCAN can give a metal moments that are too large, or that the real one lacks, and can choose the wrong order."], "caution": "Some of these results are doubtful; see the notes after them.", "values": {"sites": {"Cr1": {"Vzz_1e21_V_per_m2": 0.99, "asymmetry": 0.58, "Vzz_axis": "along b (towards a neighbouring Cr)", "isotope": "53Cr", "quadrupole_coupling_size_MHz": 3.57, "highest_NQR_line_MHz": 1.88}, "Cr2": {"Vzz_1e21_V_per_m2": -0.89, "asymmetry": 0.48, "Vzz_axis": "along b (towards a neighbouring Cr)", "isotope": "53Cr", "quadrupole_coupling_size_MHz": 3.23, "highest_NQR_line_MHz": 1.68}, "Ni1": {"Vzz_1e21_V_per_m2": -1.68, "asymmetry": 0.37, "isotope": "61Ni", "quadrupole_coupling_size_MHz": 6.6, "highest_NQR_line_MHz": 3.37}, "Ni2": {"Vzz_1e21_V_per_m2": 1.47, "asymmetry": 0.83, "isotope": "61Ni", "quadrupole_coupling_size_MHz": 5.76, "highest_NQR_line_MHz": 3.2}, "Ru": {"Vzz_1e21_V_per_m2": 4.36, "asymmetry": 0.33, "isotope": "101Ru", "quadrupole_coupling_size_MHz": 48.5, "highest_NQR_line_MHz": 14.3}}}, "structure": {"cell": {"a": 5.033, "b": 5.05, "c": 7.32}, "sites": [["Cr", "2a", 0, 0, 0], ["Cr", "2d", 0.5, 0, 0.5], ["Ni", "2b", 0, 0.5, 0.5], ["Ni", "8k", 0.25, 0.25, 0.25], ["Ru", "2c", 0.5, 0.5, 0]], "relaxed_in": "r²SCAN", "starting_structure": "a calculated one from the Alexandria database"}, "ground_state": {"method": "r²SCAN", "program": "our DFT code", "energy_above_hull_meV_per_atom": 52, "magnetic_order": "ferrimagnetic"}, "notes_on_the_results": {"notes": ["By Löwdin's projections, Cr1's d orbitals hold 5.18 electrons, and dxy + dx²−y² − (dxz + dyz)/2 − dz² is −0.02, with z along the axis of Vzz; Cr2's d orbitals hold 5.07 electrons, and dxy + dx²−y² − (dxz + dyz)/2 − dz² is −0.16, with z along the axis of Vzz. These counts move charge from anions to cations, so they compare only between sites with like neighbours, and to about 0.03 electron. A positive imbalance makes Vzz more positive, but uneven p orbitals, which aren't counted, often outweigh it.", "The gradient at Ni1 and Ni2 is less sure than the known error says. In our repeats of gradients over 0.3 × 10²¹ V/m² that passed our other checks, our DFT code's and VASP's sizes differed by over a quarter at 17 of 48 sites of Ni and 12 of 44 of Ir, against 4% of all others.", "At Ni1, Ni2 and Ru, a coarser mesh of k-points may change the gradient by up to a quarter, or by 0.04 × 10²¹ V/m² where it is small.", "Where the asymmetry is near 1, Vzz's sign and axis say little.", "The remaining notes are on the crystal's structure and ground state.", "The ground state leaves out spin–orbit coupling, which is strong on Ru, and can change or remove the moments, and with them the order and any gap."]}, "run_times": {"this_property": ["Our DFT code, r²SCAN single point with electric field gradients, 2 runs (8 atoms, spin-polarised): 89 s (1,944 k-points) and 1.7 min (16×16×16 k-mesh) on 16 vCPUs.", "Our DFT code, r²SCAN single point (8 atoms, 10×10×10 k-mesh, spin-polarised): 74 s on 16 vCPUs (Intel Xeon).", "Together these used 71 vCPU-minutes."]}}